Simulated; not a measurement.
{"film": "amorphous In–Ga–Zn oxide (In:Ga:Zn = 2:1:3)", "defect": "an oxygen vacancy", "method": "Plane-wave PAW DFT in VASP 6.6.1, with the potentials In_d, Ga_d_GW, Zn, O and H, at 450 eV, in a periodic amorphous cell of about 72 metal atoms, made self-consistent at the one k-point (¼, ¼, ¼). Each run begins with a rough one in PBEsol, which in a charged cell gives a BRMIX warning, as it starts from neutral atoms. Every run is a single point at a structure that r²SCAN relaxed in our DFT code, in a cell that a learned potential had quenched. A defect's structure is a minimum from a search about one site. It needn't be the lowest there, nor its charge the stable one. The cell has one defect for about 100 O, and a uniform background cancels any charge. Its O are matched to the perfect film's by the least movement, which also names any vacant site, and a distance from the defect is from the nearest of that site and its H. The O K edge is the absorption of X-rays by one O's 1s electron, in the dipole approximation, as the mean of three polarisations. The cell is made self-consistent, without spin, with a whole 1s electron or half of one taken from that O and from the cell, in the meta-GGA r²SCAN or LAK. With that density held, the empty levels are found at four special k-points. A line's energy is its level, plus the cost in total energy of the whole hole in the same functional, plus one constant for each method, which puts crystalline ZnO's highest peak at 537.6 eV, the median of seven published spectra, which span 1.1 eV. Lines are Gaussians, 1 eV wide at half height, and there are no vibrations or excitations of a second electron. Everything is for 528 to 548 eV. The edge is where the cross-section first reaches 0.25 Mb, the mean energy is weighted by it, and a peak is a maximum that stands out by 3% of the highest. An initial-state shift is the depth of r²SCAN's 1s level with no hole, less the mean in the perfect cell. For that, the levels of the half of the atoms that lie furthest from the defect are aligned with the perfect cell's. The O is the hydroxyl's, or at a vacancy the one within 4 Å whose level the vacancy changes most, up or down. It's compared with the O at the same site of the perfect film. A film's spectrum would be the mean over all its O. In, Ga and Zn count as bonded to O within 2.65, 2.35 and 2.5 Å, and to H within 2.45, 2.2 and 2.25, and H to O within 1.3.", "film's_making": "The film is modelled by 7 cubic, periodic and stoichiometric cells of 162 atoms, with no surface and no hydrogen of their own. A learned potential cooled each from a melt, at 10 K/ps from 1,900 to 700 K, at no pressure. 3 more of this film's cells were dropped for beginning to crystallise. r²SCAN relaxed the cells to zero pressure, though a cube keeps a shear stress of about 1 GPa, and aged them: it put a vacancy (neutral, and +2) or a proton at each O, or a hydride beside each metal atom, relaxed, undid that and relaxed again, and kept any form that was over 0.04 eV lower with no O–O or metal–metal bond. A wider search can still find lower ones. A sputtered or ALD film isn't made so, and its structure may differ.", "known_errors": "At three sites in r²SCAN with a whole hole, a 3×3×3 mesh in place of the four k-points changed the cross-section by 1% on average, and moved the edge and peaks by at most 0.1 eV, though a faint peak can come or go. No larger cell was tried, and no second code has repeated a spectrum.", "lab_check": "Six measured peaks of crystalline β-Ga₂O₃, In₂O₃ and Mg(OH)₂ were compared with our nearest ones. On the scale that we had fixed beforehand, from the highest peaks of ZnO and MgO, r²SCAN's with a whole hole were 1.0 eV off on average, or 30% of the peaks' spacing, which misses our bar of 15%. That matched different peaks of MgO, so after seeing the spectra we set the scale here on ZnO alone. On it the miss is 0.5 eV (15%) with a whole hole in either functional, which is no fresh test. Half a hole does as well on the oxides, but gives no separate first peak in the hydroxide. The heights weren't checked, and we found no measured spectrum of a film like these or of a defect.", "series": "O K edges: oxygen vacancies in amorphous In–Ga–Zn oxide (In:Ga:Zn = 2:1:3)", "cell": {"name": "cell 7, site 72", "atoms_with_no_defect": "In24 Ga12 Zn36 O90", "side_Å": 12.76, "film's_density_g/cm³": 6.06}, "charge": "0", "metals_about_the_vacant_site_in_the_perfect_film": "InGaZn", "atoms_within_4_Å_of_the_defect_or_described_below,_by_their_numbers_in_this_cell,_xyz_in_Å": "the vacant site: 0.00 0.00 0.00; Ga 31: 0.30 0.65 -1.49; Zn 45: 1.34 -0.90 0.44; In 5: -0.33 0.45 2.17; O 89: -0.06 -0.80 -2.71; O 147: -1.85 -1.05 1.88; O 135: 0.88 -2.71 -0.15; O 106: -1.04 2.41 1.20; In 2: -2.66 -1.30 -0.08; O 81: -2.82 0.81 -0.45; O 143: 1.21 -1.09 2.49; O 153: -0.81 1.96 -2.23; O 90: 1.53 1.72 2.08; Zn 38: -1.77 2.64 -0.71; Zn 58: 1.07 -2.33 -2.03; O 152: 1.83 1.02 -2.54; O 78: 3.26 -0.53 0.23; Ga 25: 0.71 3.11 1.12; O 130: 1.05 3.49 -0.59; Zn 52: 3.40 0.08 -1.72; O 141: -2.59 -2.11 -1.99", "O": "atom 147", "is": "the most changed O within 4 Å", "neighbours_(and_how_many_O_each_metal_has)": "In at 2.13 Å (5 O), In at 2.16 Å (5 O), In at 2.23 Å (6 O), In at 2.27 Å (6 O)", "from_the_defect_Å": 2.84, "in_the_perfect_film": "In at 2.11 Å (5 O), In at 2.17 Å (6 O), In at 2.17 Å (6 O), In at 2.22 Å (6 O)", "moved_from_there_Å": 0.08, "initial-state_shift_in_r²SCAN_eV": 0.28, "of_which_the_change_from_the_perfect_film_eV": 0.26, "absorption_in_the_perfect_film": {"cross-section_in_Mb_at_every_0.5_eV_from_528_eV": {"r²SCAN, whole hole": "0.00 0.00 0.00 0.00 0.00 0.01 0.04 0.16 0.39 0.67 0.90 0.97 0.88 0.74 0.62 0.55 0.59 0.60 0.56 0.61 0.78 0.98 1.08 1.01 0.80 0.58 0.43 0.34 0.28 0.26 0.27 0.30 0.30 0.30 0.29 0.27 0.27 0.30 0.33 0.37 0.41", "r²SCAN, half a hole": "0.00 0.00 0.00 0.00 0.01 0.04 0.11 0.25 0.43 0.66 0.88 0.99 0.97 0.82 0.66 0.64 0.67 0.61 0.61 0.72 0.89 1.07 1.30 1.29 1.10 0.84 0.60 0.45 0.38 0.36 0.38 0.37 0.35 0.34 0.33 0.31 0.31 0.34 0.37 0.43 0.46", "LAK, whole hole": "0.00 0.00 0.00 0.00 0.00 0.01 0.05 0.18 0.40 0.65 0.85 0.93 0.88 0.77 0.62 0.55 0.58 0.58 0.54 0.60 0.76 0.92 1.00 0.93 0.75 0.56 0.43 0.34 0.29 0.27 0.28 0.30 0.29 0.29 0.28 0.27 0.27 0.30 0.34 0.37 0.42"}, "peaks_in_eV_(and_Mb)": {"r²SCAN, whole hole": "533.4 (0.98), 536.3 (0.61), 539.1 (1.09)", "r²SCAN, half a hole": "533.6 (0.99), 539.2 (1.33)", "LAK, whole hole": "533.4 (0.93), 536.2 (0.59), 539.1 (1.00)"}, "edge_eV": {"r²SCAN, whole hole": 531.72, "r²SCAN, half a hole": 531.51, "LAK, whole hole": 531.68}, "mean_energy_eV": {"r²SCAN, whole hole": 538.36, "r²SCAN, half a hole": 538.53, "LAK, whole hole": 538.37}}, "absorption_with_the_defect": {"cross-section_in_Mb_at_every_0.5_eV_from_528_eV": {"r²SCAN, whole hole": "0.00 0.00 0.00 0.00 0.00 0.01 0.07 0.32 0.73 0.87 0.83 0.82 0.70 0.59 0.59 0.58 0.59 0.59 0.59 0.66 0.80 0.97 1.05 0.91 0.69 0.52 0.40 0.32 0.27 0.25 0.26 0.27 0.27 0.26 0.26 0.26 0.28 0.31 0.34 0.37 0.41", "r²SCAN, half a hole": "0.00 0.00 0.00 0.00 0.02 0.06 0.20 0.52 0.78 0.82 0.87 0.88 0.79 0.72 0.65 0.65 0.65 0.62 0.66 0.77 0.92 1.16 1.29 1.14 0.95 0.73 0.53 0.41 0.36 0.35 0.35 0.33 0.30 0.29 0.29 0.31 0.32 0.34 0.38 0.42 0.44", "LAK, whole hole": "0.00 0.00 0.00 0.00 0.00 0.02 0.09 0.35 0.74 0.82 0.79 0.79 0.69 0.61 0.58 0.58 0.59 0.57 0.56 0.64 0.77 0.91 0.96 0.84 0.66 0.51 0.41 0.33 0.28 0.26 0.27 0.27 0.26 0.25 0.25 0.26 0.28 0.31 0.34 0.37 0.41"}, "peaks_in_eV_(and_Mb)": {"r²SCAN, whole hole": "532.4 (0.87), 538.9 (1.05)", "r²SCAN, half a hole": "533.3 (0.89), 538.9 (1.29)", "LAK, whole hole": "532.3 (0.83), 538.9 (0.96)"}, "edge_eV": {"r²SCAN, whole hole": 531.4, "r²SCAN, half a hole": 531.1, "LAK, whole hole": 531.36}, "mean_energy_eV": {"r²SCAN, whole hole": 538.16, "r²SCAN, half a hole": 538.23, "LAK, whole hole": 538.17}}, "change_from_the_perfect_film_eV": {"edge": {"r²SCAN, whole hole": -0.31, "r²SCAN, half a hole": -0.41, "LAK, whole hole": -0.32}, "mean energy": {"r²SCAN, whole hole": -0.2, "r²SCAN, half a hole": -0.3, "LAK, whole hole": -0.2}}, "run_times": ["r²SCAN ground state, with core levels and field gradients, in VASP, 2 runs (161 to 162 atoms): 465 to 653 s each on 16 vCPUs (AMD EPYC, Intel Xeon).", "r²SCAN single point with a core hole, and its absorption at that density, in VASP, 2 runs (161 to 162 atoms): 1,948 to 4,370 s each on 16 vCPUs (AMD EPYC, Intel Xeon).", "r²SCAN single point with half a core hole, and its absorption at that density, in VASP, 2 runs (161 to 162 atoms): 2,221 to 2,248 s each on 16 vCPUs (AMD EPYC).", "LAK single point with a core hole, and its absorption at that density, in VASP, 2 runs (161 to 162 atoms): 1,434 to 3,424 s each on 16 vCPUs (AMD EPYC, Intel Xeon).", "LAK ground state, with core levels and field gradients, in VASP, 2 runs (161 to 162 atoms): 778 to 786 s each on 16 vCPUs (AMD EPYC, Intel Xeon)."]}